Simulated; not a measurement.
{"reaction": "InCl3(thf) → InCl3 + THF", "what": "Loss of thf from trichloro(tetrahydrofuran)indium as a neutral molecule, in the gas", "ligands": {"thf": "tetrahydrofuran"}, "about": "Each species is calculated as one uncharged molecule in vacuum, in its lowest form found, whatever its form in a real solid, liquid or vapour. Molecules are chosen to fill series, and some have never been made.", "series": ["Loss of thf from MCl3(thf) as a neutral molecule, in the gas", "Loss of L from InCl3L as a neutral molecule, in the gas", "Loss of thf from In(thf)Z3 as a neutral molecule, in the gas"], "method": {"program": "The DFT code, in Gaussian basis sets, with all electrons and scalar relativity (X2C).", "structures": "Shapes, conformers and spins were searched with the learned potential OrbMol-v2. The lowest few of each spin were then relaxed in PBE0-D3(BJ), which also gave the harmonic vibrations. That used x2c-TZVPPall on C and H, and the energies' basis on other atoms.", "energies": "Single points on those structures, each with a search for lower electronic states, in x2c-TZVPPall (quadruple zeta from K on) with added diffuse functions, and with no counterpoise correction. Open shells are unrestricted, and so is a singlet where that lowers it. Each species has the spin that is lowest in ωB97M-V, which is the main method. ωB97M(2) is a double hybrid.", "CCSD(T)": "On restricted Hartree–Fock orbitals, in x2c-TZVPPall, plus MP2's change on going to x2c-QZVPPall with added diffuse functions. Hf to Hg instead have cc-pwCVTZ-PP and cc-pwCVQZ-PP, with core potentials. The valence is correlated, with any shells just under it, and the rest is frozen. It isn't extrapolated to a complete basis.", "thermal_terms": "An ideal gas at 1 bar, of rigid rotors with PBE0-D3(BJ)'s unscaled harmonic vibrations. The entropy of modes under about 100 cm⁻¹ is damped by Grimme's formula. Only one conformer counts, so entropies and free energies of floppy molecules are rough. All the methods share these terms, and the spin–orbit shift.", "charges_and_bond_orders": "Intrinsic charges and spin populations come from the DFT code's own form of intrinsic atomic orbitals, and bond orders are Wiberg–Mayer indices in similar orbitals.", "spin_orbit_coupling": "Its shift is that of self-consistent two-component PBE0, in a triple-zeta basis with spin–orbit core potentials on heavy atoms. A light degenerate radical has its first-order lowering instead, and a free F, Cl or Br atom has its hydride's shift plus that lowering (an atom's from the DFT code's built-in PBE atom)."}, "check_against_measurements": "On 25 measured binding enthalpies of neutral ligands (mostly CO on transition metals, and amines and ethers on group 13), ωB97M-V is off by a mean of 13 kJ/mol (12%), and misses the marks that were set beforehand. Its changes between like molecules are 52% off, and 23 of the 27 clear ones have the right sign. The other methods' mean errors are PBE0-D3(BJ) 14% (a miss), r²SCAN-D4 17% (a miss), ωB97M(2) 27% (a miss), CCSD(T) 9.9% on 18. CCSD(T)'s leaves out 2 cases with a free Cu atom or opposed spins, withheld by a rule made after this check showed that such values can be far off.", "check_of_the_search": "Of 139 random reactions that were searched again, with 2.5 times the effort and other random starts, 0 of 263 species and 2 of 32 saddles came out over 4 kJ/mol lower. The largest fall in a barrier was 41 kJ/mol (13%). The reaction enthalpies moved by a mean of 0.1 kJ/mol (0.04%). That leaves out 1 whose repeat hadn't ended.", "products_less_reactants": {"enthalpy_at_298_K_kJ_per_mol": {"ωB97M-V": 112.5, "PBE0-D3(BJ)": 104.1, "r²SCAN-D4": 110.0, "ωB97M(2)": 114.7, "CCSD(T)": 114.2}, "agreement": "The 5 values agree on its sign. They span 11 kJ/mol, or 9% of ωB97M-V's.", "its_parts_kJ_per_mol": {"ωB97M-V electronic energy": 119.8, "spin–orbit shift": -0.1, "PBE0-D3(BJ) zero-point energy": -5.7, "heating to 298 K": -1.5}, "PBE0-D3(BJ)_entropy_at_298_K_J_per_mol_K": 152, "ωB97M-V_Gibbs_energy_at_1_bar_kJ_per_mol": {"298 K": 67, "500 K": 34, "700 K": 1}, "D3(BJ)_dispersion's_part_of_PBE0's_value_kJ_per_mol": 18.0}, "the_broken_bond_in_PBE0-D3(BJ)": {"ligand": "thf", "distances_Å": {"In–O": 2.225}, "bond_order": 0.31, "relaxed_force_constant_N_per_m": 96, "ligand's_intrinsic_charge_e": 0.2, "ligand's_Bader_charge_e": 0.09, "electronic_energy_to_part_the_unrelaxed_fragments_kJ_per_mol": 127, "their_relaxation_afterwards_kJ_per_mol": {"the rest": -12, "the ligand": -4}}, "ceilings_on_the_rate": {"method": "A rough ceiling, as no path was searched: the equilibrium constant, times the rate at which the two products would rejoin if every collision of hard spheres 5 Å across did so, and at most kT/h. A barrier to rejoining, a change of spin or the need to line up makes the real rate lower, perhaps by powers of ten. It's the forward rate alone, in the high-pressure limit, so a small molecule at a reactor's pressure can be far slower, and a surface far faster. The rates aren't checked against measurements, and an error of 10 kJ/mol changes one 8-fold at 300 °C. The methods share their entropies, whose error can be tenfold too, and isn't in the spread.", "200 °C": {"log10_of_the_rate_per_s": {"ωB97M-V": 5.5, "PBE0-D3(BJ)": 6.4, "r²SCAN-D4": 5.8, "ωB97M(2)": 5.2, "CCSD(T)": 5.3}, "spread_across_methods_in_powers_of_ten": 1.2, "in_ωB97M-V": {"set_by": "the products' parting", "ΔH_kJ_per_mol": 110, "log10_of_the_prefactor_of_exp(−ΔH/RT)_per_s": 17.6}}, "300 °C": {"log10_of_the_rate_per_s": {"ωB97M-V": 7.7, "PBE0-D3(BJ)": 8.4, "r²SCAN-D4": 7.9, "ωB97M(2)": 7.5, "CCSD(T)": 7.5}, "spread_across_methods_in_powers_of_ten": 1.0, "in_ωB97M-V": {"set_by": "the products' parting", "ΔH_kJ_per_mol": 108, "log10_of_the_prefactor_of_exp(−ΔH/RT)_per_s": 17.5}}, "400 °C": {"log10_of_the_rate_per_s": {"ωB97M-V": 9.2, "PBE0-D3(BJ)": 9.8, "r²SCAN-D4": 9.4, "ωB97M(2)": 9.0, "CCSD(T)": 9.1}, "spread_across_methods_in_powers_of_ten": 0.8, "in_ωB97M-V": {"set_by": "the products' parting", "ΔH_kJ_per_mol": 106, "log10_of_the_prefactor_of_exp(−ΔH/RT)_per_s": 17.4}}}, "species": [{"species": "InCl3(thf)", "name": "trichloro(tetrahydrofuran)indium", "formula": "C4H8Cl3InO", "spin": "singlet", "starts_relaxed": {"by the learned potential": 32, "by DFT, until clearly higher": 3}, "in_PBE0-D3(BJ)": {"bonds_to_the_centre": [{"ligand": "Cl", "count": 2, "distances_Å": {"In–Cl": 2.319}, "bond_order": 0.86, "relaxed_force_constant_N_per_m": 209, "ligand's_intrinsic_charge_e": -0.39}, {"ligand": "Cl", "count": 1, "distances_Å": {"In–Cl": 2.335}, "bond_order": 0.82, "relaxed_force_constant_N_per_m": 194, "ligand's_intrinsic_charge_e": -0.41}, {"ligand": "thf", "count": 1, "distances_Å": {"In–O": 2.225}, "bond_order": 0.31, "relaxed_force_constant_N_per_m": 96, "ligand's_intrinsic_charge_e": 0.2}], "angles_degrees": {"Cl–In–Cl": [116, 117, 121], "Cl–In–O": [95, 99, 100]}, "centre's_charge_e": {"intrinsic": 1.0, "Bader": 1.71}, "dipole_moment_D": 6.34, "highest_filled_level_eV": -8.69, "orbital_gap_eV": 6.98, "zero_point_energy_kJ_per_mol": 321.5, "entropy_at_298_K_J_per_mol_K": 481, "strongest_harmonic_infrared_bands_[cm⁻¹,km/mol]": [[368, 65], [380, 66], [893, 97], [1063, 87], [3079, 39]], "atoms_Å": "In 0.000 0.000 0.000; Cl -2.052 -1.056 0.232; Cl 0.460 0.931 -2.092; Cl 1.813 -0.616 1.309; C -0.048 4.238 1.226; C -1.192 4.062 0.234; C -1.668 2.659 0.537; O -0.477 1.947 0.967; C 0.613 2.879 1.192; H -0.433 4.452 2.225; H 0.644 5.031 0.947; H -1.986 4.798 0.357; H -0.821 4.119 -0.791; H -2.380 2.626 1.364; H -2.090 2.138 -0.321; H 1.316 2.792 0.360; H 1.105 2.584 2.116"}}, {"species": "InCl3", "name": "indium trichloride", "formula": "Cl3In", "spin": "singlet", "starts_relaxed": {"by the learned potential": 16, "by DFT, until clearly higher": 3}, "in_PBE0-D3(BJ)": {"bonds_to_the_centre": [{"ligand": "Cl", "count": 3, "distances_Å": {"In–Cl": 2.294}, "bond_order": 0.93, "relaxed_force_constant_N_per_m": 232, "ligand's_intrinsic_charge_e": -0.34}], "angles_degrees": {"Cl–In–Cl": [120]}, "centre's_charge_e": {"intrinsic": 1.03, "Bader": 1.63}, "dipole_moment_D": 0.0, "highest_filled_level_eV": -9.47, "orbital_gap_eV": 6.54, "zero_point_energy_kJ_per_mol": 8.5, "entropy_at_298_K_J_per_mol_K": 336, "strongest_harmonic_infrared_bands_[cm⁻¹,km/mol]": [[100, 13], [396, 140]], "atoms_Å": "In 0.000 0.000 0.000; Cl 0.502 -2.234 0.143; Cl -2.055 0.668 -0.773; Cl 1.552 1.567 0.632"}}, {"species": "THF", "name": "tetrahydrofuran", "formula": "C4H8O", "smiles": "C1CCOC1", "spin": "singlet"}], "run_times": ["search over shapes, conformers and spins, with the learned potential OrbMol-v2, 3 runs (4 to 17 atoms): 11 to 105 s each on 4 vCPUs (AMD EPYC).", "PBE0-D3(BJ) relaxations and vibrations, in the DFT code (17 atoms): 433 s on 8 vCPUs (AMD EPYC).", "single points in four functionals, with PBE0's charges and bond orders, in the DFT code (17 atoms): 102 s on 8 vCPUs (AMD EPYC).", "PBE0-D3(BJ) relaxations and vibrations, in the DFT code, 2 runs (4 to 13 atoms): 22 to 102 s each on 4 vCPUs (AMD EPYC).", "single points in four functionals, with PBE0's charges and bond orders, in the DFT code, 2 runs (4 to 13 atoms): 27 to 46 s each on 4 vCPUs (AMD EPYC).", "PBE0 single points without and with spin–orbit coupling, in the DFT code (17 atoms): 22 s on 8 vCPUs (AMD EPYC).", "CCSD(T) in a triple-zeta basis, and MP2 in a quadruple-zeta one, in the DFT code (17 atoms): 393 s on 32 vCPUs (AMD EPYC).", "PBE0 single points without and with spin–orbit coupling, in the DFT code, 2 runs (4 to 13 atoms): 5 s each on 4 vCPUs (AMD EPYC).", "CCSD(T) in a triple-zeta basis, and MP2 in a quadruple-zeta one, in the DFT code (4 atoms): 11 s on 8 vCPUs (AMD EPYC).", "CCSD(T) in a triple-zeta basis, and MP2 in a quadruple-zeta one, in the DFT code (13 atoms): 18 s on 16 vCPUs (AMD EPYC).", "PBE0-D3(BJ) single points of the two unrelaxed fragments, in the DFT code (4 atoms): 11 s on 8 vCPUs (AMD EPYC)."]}